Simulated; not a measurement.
{"formula": "Lu(CH3ON)2(HCO2)3", "space_group": "C2", "property": "band gap under pressure", "method": {"name": "r²SCAN, from cells of slightly less and more volume with the shape and atoms relaxed, at 0 K", "program": "dft", "known_error": "In our tests of r²SCAN on nine mostly stiff crystals without moments, the gap's dE/d ln V was on average 1.0 eV from the measured one and its dE/dP 7 meV per GPa, though a soft crystal's error per GPa can be many times that."}, "notes": ["The remaining notes are on the crystal's structure and ground state.", "Another structure of this formula may hold other molecules, as an isomer does, and then isn't a form of the same compound.", "The gap in r²SCAN is typically 20 to 30% too narrow, by our tests."], "caution": "Some of these results are doubtful; see the notes after them.", "values": {"gap_slope_with_pressure_meV_per_GPa": 16.9, "gap_slope_with_log_volume_eV": -0.67, "least_direct_gap_slope_with_log_volume_eV": null, "hydrostatic_bulk_modulus_GPa": 39.7}, "structure": {"cell": {"a": 11.142, "b": 7.02, "c": 6.472, "beta": 108.87}, "sites": [["N", "4c", 0.151, 0, 0.9665], ["H", "2a", 0, 0.3938, 0], ["H", "4c", 0.0089, 0.0236, 0.6787], ["H", "4c", 0.1245, 0.8623, 0.9706], ["H", "4c", 0.1867, 0.8456, 0.3822], ["H", "4c", 0.2208, 0.0586, 0.094], ["Lu", "2b", 0, 0.4818, 0.5], ["C", "2a", 0, 0.5492, 0], ["C", "4c", 0.0873, 0.1008, 0.7954], ["C", "4c", 0.2378, 0.7782, 0.5399], ["O", "4c", 0.0037, 0.6335, 0.83], ["O", "4c", 0.111, 0.2695, 0.7627], ["O", "4c", 0.1478, 0.3156, 0.3708], ["O", "4c", 0.1743, 0.6672, 0.6187]], "relaxed_in": "r²SCAN", "starting_structure": "a measured one from the Crystallography Open Database"}, "ground_state": {"method": "r²SCAN", "program": "dft", "energy_above_hull_meV_per_atom": 119, "band_gap_eV": 5.06, "magnetic_order": "none"}, "notes_on_the_results": {"notes": ["With 2% less and more volume (steps of 0.02 in ln V), and the shape and atoms relaxed, the pressure changes by +0.84 and −0.75 GPa, which is a bulk modulus of 39.7 GPa. Each 1% of volume changes a by 0.14%, b by 0.58% and c by 0.25%, and the angles too.", "The r²SCAN gap changes by +10 meV when squeezed and by −17 meV when stretched, so dE/d ln V is −0.67 eV and dE/dP is 16.9 meV per GPa. The two sides differ, so that slope is rough.", "The least direct gap changes by +8 meV when squeezed and by −16 meV when stretched. Those make no single slope. The squeezed side alone gives a dE/d ln V of −0.41 eV and the stretched side −0.82, and neither counts as a result.", "A slope of under 1 eV in the volume is within the method's error, so even its sign is unsure.", "The remaining notes are on the crystal's structure and ground state.", "Another structure of this formula, a measured one (COD 4512642) in space group C222_1, lies 7 meV per atom below the crystal."]}, "run_times": {"this_property": ["r²SCAN relaxation in a fixed cell, 7 runs (25 atoms, 180 k-points): from 29 s (3 steps) to 47 s (7 steps) on 16 vCPUs (AMD EPYC), summing to 4.5 min.", "r²SCAN single point with band energies, 3 runs (25 atoms, 48 k-points, bands at 48 k-points): 10 to 11 s each on 16 vCPUs (AMD EPYC), summing to 31 s.", "Together these used 81 vCPU-minutes."]}}